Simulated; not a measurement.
{"formula": "Sc7In3", "space_group": "Immm", "property": "Bader charges", "method": {"name": "r²SCAN, with Bader's analysis of the density", "program": "our DFT code", "known_error": "In our tests on over 100 crystals, our DFT code's and VASP's mean charges of an element differed by 0.01 e in the median, and by about 0.3 e at most, in perchlorates, where our DFT code's match a calculation with all the electrons."}, "notes": ["Sites are numbered by element in the order of the structure's list, and are given only where an element's atoms differ by 0.05 e or more.", "A Bader charge is not an oxidation state: in a salt it's usually smaller, and in an alloy it also counts how the atoms share the space.", "Our own script averages the atoms' charges, and gives any maximum of the density on a bond between two like atoms of a non-metal or metalloid to those atoms.", "Electrons between the atoms, as in an electride, count as an atom's unless the density has a maximum there.", "The remaining notes are on the crystal's structure and ground state.", "r²SCAN can give a metal moments that are too large, or that the real one lacks, and can choose the wrong order."], "caution": "The crystal's structure or ground state is in some doubt; see the notes after the results.", "values": {"mean_charges_e": {"Sc": 1.07, "In": -2.39}, "charges_of_unlike_sites_e": {"Sc1": 1.0, "Sc2": 1.17, "Sc3": 1.03}, "mean_basin_volumes_Å3": {"Sc": 15.8, "In": 39.7}, "electrons_outside_the_atoms_per_formula_unit": 0.28}, "structure": {"cell": {"a": 4.844, "b": 6.325, "c": 15.13}, "sites": [["Sc", "2a", 0, 0, 0], ["Sc", "4j", 0.5, 0, 0.2996], ["Sc", "8l", 0, 0.2458, 0.3944], ["In", "2d", 0.5, 0, 0.5], ["In", "4i", 0, 0, 0.1968]], "relaxed_in": "r²SCAN", "starting_structure": "a calculated one from the Alexandria database"}, "ground_state": {"method": "r²SCAN", "program": "our DFT code", "energy_above_hull_meV_per_atom": 15, "magnetic_order": "ferromagnetic", "kind_of_order_is_decided_in_this_method": false}, "notes_on_the_results": {"notes": ["The density has maxima away from the nuclei, whose 0.28 electrons per formula unit belong to no atom.", "The remaining notes are on the crystal's structure and ground state.", "The magnetic order is undecided, since the lowest states are too close to rank with confidence."]}, "run_times": {"this_property": ["Our DFT code, r²SCAN single point with Bader charges (10 atoms, 384 k-points, spin-polarised): 41 s on 16 vCPUs (AMD EPYC)."]}}